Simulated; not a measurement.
{"series": "Selective deposition: a molecule's loss from a layer of BuSH [butanethiol] on a disordered RuO₂ layer on Ru(0001), with 3.8 OH per nm² (a model of ruthenium's native oxide), by each co-reactant", "what_changes": "the co-reactant", "about": "These values are gathered from the members' own records, and the series may have further members that aren't given here. A pair of members is compared in the methods that have both. The methods disagree on it if two put it in opposite orders, each by more than any stated margin, and it's otherwise too close to tell if one is within that margin. Signs are counted likewise. A percentage is null where the mean size is within the margin. Agreement between methods doesn't show that they're right.", "quantities": [{"quantity": "the energy of the fastest reaction's top, from the reactants, in eV", "methods_and_checks": ["Each member is the first loss from one small, full layer, of a molecule from its better-held half (or of the nearest pairs, for a disulfide). A molecule's going back as it came is left out of the losses by heat. Which sorts were searched depends on what lies near those molecules, such as a proton of the face's, so a difference between members may be their packings' doing. A lower path, or another reaction altogether, may exist. Plane-wave PAW DFT on slabs in the DFT code. Learned potentials proposed the structures, r²SCAN+rVV10 converged them, and any other method is a single point on those. Energies have no zero-point terms. The fastest of the searched reactions is taken for each member, by transition-state theory at 250 °C and 10 Pa, so its sort can change along the series. No rate can exceed the gas's collisions with a site. A star marks what is bound to the surface, and an amorphous face is one small patch, whose sites may not be typical. A product can fall back until its by-product leaves, or until a further step uses it up, which is assumed to take a second. An H atom that splits off an arriving molecule on a metal is assumed not to return. This method's transition states missed our check against measurements: r²SCAN+rVV10 put 18 of 19, mostly of small molecules on silicon and metals, lower against the gas than experiments do, and was off by 0.38 eV on average (76% of their mean size, or 3.7 decades in a rate at 250 °C), and rev-vdW-DF2 by 0.30 eV (59%). A second check judged r²SCAN+rVV10's mean errors by pass marks that we fixed beforehand. Its measurements are mostly of small molecules, and its desorptions mostly of weakly bound ones, near 200 K. The 55 free-energy barriers to desorption from metals were 22% off, mostly too high, which passes, but is no better than guessing one value for all (rev-vdW-DF2 was 30% off, mostly too low, and misses). Without Au and Ag r²SCAN+rVV10's error is 32%, which would miss. The 31 on bare oxides and graphite were 18% off, which passes (rev-vdW-DF2 was 29% off, and misses). The 20 prefactors of desorption were 1.5 decades off, mostly too high, which only just passes, but is no better than guessing one value for all. The 16 free-energy barriers to a first reaction on metals were 26% off, mostly too low, which misses (rev-vdW-DF2 was 26% off, mostly too low, and misses). The 14 free-energy barriers to a layer's decomposition on metals were 51% off, mostly too high, which misses, and is no better than guessing one value for all (rev-vdW-DF2 was 50% off, and misses). The worst was four times too high, in a perfect layer that left its fragments no free site, and 3 more layers gave no value. The 10 chances that a precursor reacts at a collision were 4.2 decades off, too high in 8, which misses, and is no better than guessing one value for all (rev-vdW-DF2 was 4.0 decades off, too high in 8, and misses). About half of those references are our estimates from the dose that saturates a face, whereas the calculation is for its best site. The 12 chances that H₂ or CH₄ reacts at a collision with a metal were 1.6 decades off, too high in 12, which passes (rev-vdW-DF2 was 1.0 decades off, too high in 10, and passes). The 43 full layers' densities were 27% off, which misses. On metals the outcome was right for 42 of 43 molecules that react on heating, and 18 of 27 that leave whole, which misses. Another 5 of its slowest cases hadn't ended. No rate was checked for a precursor of Mo, Ru or Hf, on a native oxide, or for any precursor on a layer. These are calculated steps on ideal slabs, and no forecast of whether or where a film grows, even where the methods agree. A rule that we built on such steps called 22 of 50 published cases of selective deposition rightly (44%), where always saying “no selectivity” gets 25."], "members": [{"member": "H₂O [water]", "note": "C₄H₉S* + H₂O → BuSH + OH*. A stretch of its way has no located saddle, and a higher one may lie there. In r²SCAN+rVV10 its products lie 0.61 eV above that top, which can matter more to its rate. The layer is crowded, in that its weakest molecule gains 0.7 eV less than a lone one in r²SCAN+rVV10. Any one molecule's loss can relieve that, so a fast loss may only thin the layer. ", "r²SCAN+rVV10": 1.01, "rev-vdW-DF2": 1.18, "optB88-vdW": 1.08}]}, {"quantity": "the fastest reaction's barrier from the bound molecule, in eV", "methods_and_checks": ["Each member is the first loss from one small, full layer, of a molecule from its better-held half (or of the nearest pairs, for a disulfide). A molecule's going back as it came is left out of the losses by heat. Which sorts were searched depends on what lies near those molecules, such as a proton of the face's, so a difference between members may be their packings' doing. A lower path, or another reaction altogether, may exist. Plane-wave PAW DFT on slabs in the DFT code. Learned potentials proposed the structures, r²SCAN+rVV10 converged them, and any other method is a single point on those. Energies have no zero-point terms. The fastest of the searched reactions is taken for each member, by transition-state theory at 250 °C and 10 Pa, so its sort can change along the series. No rate can exceed the gas's collisions with a site. A star marks what is bound to the surface, and an amorphous face is one small patch, whose sites may not be typical. A product can fall back until its by-product leaves, or until a further step uses it up, which is assumed to take a second. An H atom that splits off an arriving molecule on a metal is assumed not to return. This method's transition states missed our check against measurements: r²SCAN+rVV10 put 18 of 19, mostly of small molecules on silicon and metals, lower against the gas than experiments do, and was off by 0.38 eV on average (76% of their mean size, or 3.7 decades in a rate at 250 °C), and rev-vdW-DF2 by 0.30 eV (59%). A second check judged r²SCAN+rVV10's mean errors by pass marks that we fixed beforehand. Its measurements are mostly of small molecules, and its desorptions mostly of weakly bound ones, near 200 K. The 55 free-energy barriers to desorption from metals were 22% off, mostly too high, which passes, but is no better than guessing one value for all (rev-vdW-DF2 was 30% off, mostly too low, and misses). Without Au and Ag r²SCAN+rVV10's error is 32%, which would miss. The 31 on bare oxides and graphite were 18% off, which passes (rev-vdW-DF2 was 29% off, and misses). The 20 prefactors of desorption were 1.5 decades off, mostly too high, which only just passes, but is no better than guessing one value for all. The 16 free-energy barriers to a first reaction on metals were 26% off, mostly too low, which misses (rev-vdW-DF2 was 26% off, mostly too low, and misses). The 14 free-energy barriers to a layer's decomposition on metals were 51% off, mostly too high, which misses, and is no better than guessing one value for all (rev-vdW-DF2 was 50% off, and misses). The worst was four times too high, in a perfect layer that left its fragments no free site, and 3 more layers gave no value. The 10 chances that a precursor reacts at a collision were 4.2 decades off, too high in 8, which misses, and is no better than guessing one value for all (rev-vdW-DF2 was 4.0 decades off, too high in 8, and misses). About half of those references are our estimates from the dose that saturates a face, whereas the calculation is for its best site. The 12 chances that H₂ or CH₄ reacts at a collision with a metal were 1.6 decades off, too high in 12, which passes (rev-vdW-DF2 was 1.0 decades off, too high in 10, and passes). The 43 full layers' densities were 27% off, which misses. On metals the outcome was right for 42 of 43 molecules that react on heating, and 18 of 27 that leave whole, which misses. Another 5 of its slowest cases hadn't ended. No rate was checked for a precursor of Mo, Ru or Hf, on a native oxide, or for any precursor on a layer. These are calculated steps on ideal slabs, and no forecast of whether or where a film grows, even where the methods agree. A rule that we built on such steps called 22 of 50 published cases of selective deposition rightly (44%), where always saying “no selectivity” gets 25."], "members": [{"member": "H₂O [water]", "note": "C₄H₉S* + H₂O → BuSH + OH*. A stretch of its way has no located saddle, and a higher one may lie there. In r²SCAN+rVV10 its products lie 0.61 eV above that top, which can matter more to its rate. The layer is crowded, in that its weakest molecule gains 0.7 eV less than a lone one in r²SCAN+rVV10. Any one molecule's loss can relieve that, so a fast loss may only thin the layer. ", "r²SCAN+rVV10": 1.97, "rev-vdW-DF2": 1.92, "optB88-vdW": 1.85}]}, {"quantity": "the fastest reaction's effective free-energy barrier G at 250 °C and 10 Pa, in eV, such that its rate for a site is (kT/h) exp(−G/kT)", "methods_and_checks": ["Each member is the first loss from one small, full layer, of a molecule from its better-held half (or of the nearest pairs, for a disulfide). A molecule's going back as it came is left out of the losses by heat. Which sorts were searched depends on what lies near those molecules, such as a proton of the face's, so a difference between members may be their packings' doing. A lower path, or another reaction altogether, may exist. Plane-wave PAW DFT on slabs in the DFT code. Learned potentials proposed the structures, r²SCAN+rVV10 converged them, and any other method is a single point on those. Energies have no zero-point terms. The fastest of the searched reactions is taken for each member, by transition-state theory at 250 °C and 10 Pa, so its sort can change along the series. No rate can exceed the gas's collisions with a site. A star marks what is bound to the surface, and an amorphous face is one small patch, whose sites may not be typical. A product can fall back until its by-product leaves, or until a further step uses it up, which is assumed to take a second. An H atom that splits off an arriving molecule on a metal is assumed not to return. This method's transition states missed our check against measurements: r²SCAN+rVV10 put 18 of 19, mostly of small molecules on silicon and metals, lower against the gas than experiments do, and was off by 0.38 eV on average (76% of their mean size, or 3.7 decades in a rate at 250 °C), and rev-vdW-DF2 by 0.30 eV (59%). A second check judged r²SCAN+rVV10's mean errors by pass marks that we fixed beforehand. Its measurements are mostly of small molecules, and its desorptions mostly of weakly bound ones, near 200 K. The 55 free-energy barriers to desorption from metals were 22% off, mostly too high, which passes, but is no better than guessing one value for all (rev-vdW-DF2 was 30% off, mostly too low, and misses). Without Au and Ag r²SCAN+rVV10's error is 32%, which would miss. The 31 on bare oxides and graphite were 18% off, which passes (rev-vdW-DF2 was 29% off, and misses). The 20 prefactors of desorption were 1.5 decades off, mostly too high, which only just passes, but is no better than guessing one value for all. The 16 free-energy barriers to a first reaction on metals were 26% off, mostly too low, which misses (rev-vdW-DF2 was 26% off, mostly too low, and misses). The 14 free-energy barriers to a layer's decomposition on metals were 51% off, mostly too high, which misses, and is no better than guessing one value for all (rev-vdW-DF2 was 50% off, and misses). The worst was four times too high, in a perfect layer that left its fragments no free site, and 3 more layers gave no value. The 10 chances that a precursor reacts at a collision were 4.2 decades off, too high in 8, which misses, and is no better than guessing one value for all (rev-vdW-DF2 was 4.0 decades off, too high in 8, and misses). About half of those references are our estimates from the dose that saturates a face, whereas the calculation is for its best site. The 12 chances that H₂ or CH₄ reacts at a collision with a metal were 1.6 decades off, too high in 12, which passes (rev-vdW-DF2 was 1.0 decades off, too high in 10, and passes). The 43 full layers' densities were 27% off, which misses. On metals the outcome was right for 42 of 43 molecules that react on heating, and 18 of 27 that leave whole, which misses. Another 5 of its slowest cases hadn't ended. No rate was checked for a precursor of Mo, Ru or Hf, on a native oxide, or for any precursor on a layer. These are calculated steps on ideal slabs, and no forecast of whether or where a film grows, even where the methods agree. A rule that we built on such steps called 22 of 50 published cases of selective deposition rightly (44%), where always saying “no selectivity” gets 25."], "members": [{"member": "H₂O [water]", "note": "C₄H₉S* + H₂O → BuSH + OH*. A stretch of its way has no located saddle, and a higher one may lie there. In r²SCAN+rVV10 its products lie 0.61 eV above that top, which can matter more to its rate. In r²SCAN+rVV10 that rate is 10^-8.5 s⁻¹. The layer is crowded, in that its weakest molecule gains 0.7 eV less than a lone one in r²SCAN+rVV10. Any one molecule's loss can relieve that, so a fast loss may only thin the layer. ", "r²SCAN+rVV10": 2.24, "rev-vdW-DF2": 2.37, "optB88-vdW": 2.3}]}]}